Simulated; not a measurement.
{"title": "Co-reactant's ligand exchange, on α-cristobalite SiO₂(101) with 4.9 single silanols per nm²: first Hf(MeCp)₂Me(OMe) binds at O–H and loses Me as CH₄; and in this step NH₃ replaces the grafted group's OMe with NH₂, releasing MeOH", "sort": "co-reactant's ligand exchange", "process": "Steps of this sort occur in a co-reactant's half-cycle of atomic layer deposition. These molecules and this surface are one of many combinations that were calculated for comparison, and need not be a working process.", "equation": "O–Hf(MeCp)₂(OMe)* + NH₃ → O–Hf(MeCp)₂(NH₂)* + MeOH", "notation": "A star marks what is bound to the surface. The atoms before a grafted atom count the surface's hydrogens that its ligands have taken, and it may be bonded to more. MeCp is methylcyclopentadienyl, Me is methyl and OMe is methoxo.", "surface": "α-cristobalite SiO₂(101) with 4.9 single silanols per nm², carrying the product of O–H* + Hf(MeCp)₂Me(OMe) → O–Hf(MeCp)₂(OMe)* + CH₄. Its Hf atom is bonded to one O of the face's own", "molecules": ["Hf(MeCp)₂Me(OMe), methoxo(methyl)bis(methylcyclopentadienyl)hafnium", "NH₃, ammonia", "MeOH, methanol"], "series": [{"series": "on α-cristobalite SiO₂(101) with 4.9 single silanols per nm²: first M(MeCp)₂Me(OMe) binds at O–H and loses Me as CH₄; and in this step NH₃ replaces the grafted group's OMe with NH₂, releasing MeOH", "what_changes": "the central atom M", "here": "Hf"}, {"series": "on α-cristobalite SiO₂(101) with 4.9 single silanols per nm²: first Hf(MeCp)₂Me(OMe) binds at O–H and loses Me as CH₄; and in this step HY replaces the grafted group's OMe with Y, releasing MeOH", "what_changes": "the molecule HY", "here": "NH₃"}], "method": {"slab": "The slab was cut from the bulk crystal, with two sheets of tetrahedra. Its lowest layers are held at the bulk's places, and their cut bonds are capped with H. Its top was annealed with the learned potential PET-MAD-S 1.6, and r²SCAN+rVV10 then chose among several forms. The cell has r²SCAN+rVV10's own lattice constants. For this record DFT relaxed all but the 40 held atoms of the slab's 143 (HfSi₃₂C₁₃H₃₂O₆₅), in a periodic cell of 12.86 by 12.86 Å at 99° (1.63 nm²) that is 27.5 Å high.", "dft": "Plane-wave PAW DFT in our DFT code, with a cutoff of 540 eV (around which the plane waves fade out), the Γ point alone, Gaussian smearing of 0.01 eV and a dipole correction. Each gas is one molecule in a box, at the same cutoff. Structures were converged on r²SCAN+rVV10's own forces, to 0.03 eV/Å unless a doubt says otherwise, by our optimiser, in which a learned potential only chooses the next point. Each energy is then a single point with a search for lower electronic states, magnetic ones included. The values in HSE06-D3(BJ), rev-vdW-DF2, RPBE and ωB97M-V are such single points on r²SCAN+rVV10's structures, and not those methods' own minima or saddles. RPBE has no dispersion term, so can put a state that dispersion binds, as it does a large adsorbed molecule, far too high.", "search": "Paths were searched with the potential PET-MAD (PET-MAD-S 1.6, learned from r²SCAN without spin), with D3(BJ) added. From 3 choices of reacting atoms it relaxed 190 poses with the bonds half made, tried to climb from 32 of them to saddles, and drove the bonds from 20 other starts, and found 9 paths, repeats included. The choices were of these sorts: at the grafted Hf, with the molecule's hydrogen going straight to the OMe; at the grafted Hf, with the molecule's proton passed on by an OH bonded to one Si. A second learned potential made 155 further searches for saddles and relaxed 200 poses of the adsorbed gas. The path that is given began as the second potential's proposal. 5 of the lowest paths were then tried in DFT. The record gives one that runs downhill from the gas if there is one, and otherwise the lowest, preferring those without side reactions. Each saddle has a negative curvature in DFT, and was followed down on both sides. A lower path, or another reaction altogether, may exist. Any barrier between the gas and the path's start wasn't searched for in DFT.", "zero_point_terms": "They are harmonic, from the vibrations of 13 atoms at and around the reacting bonds, with all the others held. Each is for r²SCAN+rVV10's own states, and needn't suit a method whose value is between others.", "warnings": "The optimiser's points go through the program's interface for dynamics, which can warn of a trajectory's energy whenever the search jumps to an unrelated structure. A real change of electronic state at a given structure shows against its single point, and is then listed as a doubt."}, "known_errors": ["This sort of step missed our check against measurements. Against 4 measured apparent activation energies, of silanes with silica's OH and of water with Al–CH₃, with zero-point terms added, r²SCAN+rVV10 was off by 0.27 eV on average (31% of their mean size), and too low in 2. On the same structures the error was 0.26 eV (30%) in HSE06-D3(BJ), 0.28 eV (33%) in rev-vdW-DF2, 0.48 eV (56%) in RPBE. Of 5 differences over 0.3 eV between those cases, r²SCAN+rVV10 had the right sign in 3, and was off by 0.45 eV (55%) on average. One reference was measured in supercritical CO₂, and one is our slope through two measured rates. No barrier of a metal precursor, or on a nitride, was checked. As a rough test of energies, one molecule's ligand exchanges in r²SCAN+rVV10 released this share of a whole cycle's measured heat, which includes the film's condensation: 72% for Al₂O₃.", "In 97 random steps of this kind, searched with one potential, a second search with twice the tries found a path more than 0.1 eV lower, or one with no barrier, in 16, where barriers averaged 0.9 eV. Three slower ones hadn't ended, and neither search can find a mechanism that wasn't among its routes.", "On our structures, mostly of non-metals, VASP's single points repeated 133 of r²SCAN+rVV10's barriers to 0.008 eV on average (1% of their mean size), and 159 reaction energies to 0.012 eV (1%). A finer k-mesh moved such values by under 0.01 eV on average (under 1%), and by 0.17 eV at most.", "Energies are electronic ones, extrapolated to no smearing, with no zero-point, thermal or entropy terms and no spin–orbit coupling. They hold for this slab and coverage, and the slab's size wasn't varied for this case."], "doubts": ["Some of these results are doubtful; see the notes after them."], "reacting_bonds": {"site_and_mechanism": "at the grafted Hf, with the molecule's proton passed on by an OH bonded to one Si", "bonds_to_form": ["Hf112–N144", "H145–O106", "H109–O140"], "bonds_to_break": ["N144–H145", "O106–H109"], "bonds_free_to_break_or_stay": ["Hf112–O140"]}, "outcome": "Two saddles were found on the path.", "values": [{"quantity": "barrier", "definition": "The energy of saddle 1 less that of the adsorbed complex. It's the path's largest rise from a minimum to a later saddle. The path itself starts 0.59 eV above the latter, and no barrier between those two was calculated.", "eV": {"r²SCAN+rVV10": 1.4, "HSE06-D3(BJ)": 1.47, "rev-vdW-DF2": 1.4, "RPBE": 1.71, "ωB97M-V": 1.44}, "agreement": "The slab's 4 methods with dispersion span 0.07 eV, or 5% of r²SCAN+rVV10's value.", "zero_point_term_to_add_eV": {"r²SCAN+rVV10": -0.01}}, {"quantity": "saddle's energy from the gas", "definition": "The energy of saddle 1 less that of the reactants apart. It's negative where the saddle lies below the gas's level.", "eV": {"r²SCAN+rVV10": 0.9, "HSE06-D3(BJ)": 0.97, "rev-vdW-DF2": 0.9, "RPBE": 1.57, "ωB97M-V": 1.01}, "agreement": "The slab's 4 methods with dispersion agree on the sign, and span 0.11 eV, or 12% of r²SCAN+rVV10's value. RPBE, without dispersion, has the same sign as r²SCAN+rVV10.", "zero_point_term_to_add_eV": {"r²SCAN+rVV10": 0.1}}, {"quantity": "reverse barrier", "definition": "The energy of saddle 1 less that of intermediate 1. It's the largest such rise on the way back from the path's end. In RPBE, another of the path's saddles or minima gives a larger value, which is the one given.", "eV": {"r²SCAN+rVV10": 0.95, "HSE06-D3(BJ)": 1.03, "rev-vdW-DF2": 0.96, "RPBE": 1.19, "ωB97M-V": 0.98}, "agreement": "The slab's 4 methods with dispersion span 0.08 eV, or 8% of r²SCAN+rVV10's value.", "zero_point_term_to_add_eV": {"r²SCAN+rVV10": -0.04}}, {"quantity": "adsorption energy", "definition": "The energy of the adsorbed complex less that of the reactants apart. It's negative where the gas binds, before it reacts. Only places near the reacting sites were searched.", "eV": {"r²SCAN+rVV10": -0.51, "HSE06-D3(BJ)": -0.5, "rev-vdW-DF2": -0.5, "RPBE": -0.14, "ωB97M-V": -0.44}, "agreement": "The slab's 4 methods with dispersion agree on the sign, and span 0.07 eV, or 14% of r²SCAN+rVV10's value. RPBE, without dispersion, has the same sign as r²SCAN+rVV10.", "zero_point_term_to_add_eV": {"r²SCAN+rVV10": 0.11}}, {"quantity": "reaction energy", "definition": "The energy of the products apart less that of the reactants apart. It's negative where the step releases energy. The surface after was relaxed from this path's end, and may not be in its lowest form.", "eV": {"r²SCAN+rVV10": 0.78, "HSE06-D3(BJ)": 0.71, "rev-vdW-DF2": 0.73, "RPBE": 0.52, "ωB97M-V": 0.81}, "agreement": "The slab's 4 methods with dispersion agree on the sign, and span 0.10 eV, or 13% of r²SCAN+rVV10's value. RPBE, without dispersion, has the same sign as r²SCAN+rVV10.", "zero_point_term_to_add_eV": {"r²SCAN+rVV10": -0.01}}, {"quantity": "reaction energy to the lowest product found", "definition": "The same equation's energy, to the lowest product of a separate search over sites and conformers, which a learned potential proposed and DFT relaxed. No path to that product was calculated. This case's series take this value. Its route or site, before it relaxed: at the grafted Hf, with the molecule's proton passed on by an OH bonded to one Si. In it O98 is bonded to H145 and Si74; N144 is bonded to H146, H147 and Hf112; H145 is bonded to O98.", "eV": {"r²SCAN+rVV10": 0.7, "HSE06-D3(BJ)": 0.62, "rev-vdW-DF2": 0.66, "RPBE": 0.34, "ωB97M-V": 0.71}, "agreement": "The slab's 4 methods with dispersion agree on the sign, and span 0.09 eV, or 13% of r²SCAN+rVV10's value. RPBE, without dispersion, has the same sign as r²SCAN+rVV10."}, {"quantity": "reaction energy before anything leaves", "definition": "The energy of the path's end less that of the reactants apart.", "eV": {"r²SCAN+rVV10": 0.17, "HSE06-D3(BJ)": 0.1, "rev-vdW-DF2": 0.15, "RPBE": 0.38, "ωB97M-V": 0.22}, "agreement": "The slab's 4 methods with dispersion agree on the sign, and span 0.12 eV, or 71% of r²SCAN+rVV10's value. RPBE, without dispersion, has the same sign as r²SCAN+rVV10.", "zero_point_term_to_add_eV": {"r²SCAN+rVV10": 0.05}}, {"quantity": "desorption energy of what leaves", "definition": "The energy of the products apart less that of the path's end. It includes the surface's relaxation afterwards, and no barrier to it was searched for.", "eV": {"r²SCAN+rVV10": 0.61, "HSE06-D3(BJ)": 0.62, "rev-vdW-DF2": 0.58, "RPBE": 0.15, "ωB97M-V": 0.59}, "agreement": "The slab's 4 methods with dispersion agree on the sign, and span 0.04 eV, or 7% of r²SCAN+rVV10's value. RPBE, without dispersion, has the same sign as r²SCAN+rVV10.", "zero_point_term_to_add_eV": {"r²SCAN+rVV10": -0.06}}], "notes": ["Where two minima follow each other on the path, the saddle between them wasn't located. They can differ in conformation or in bonding.", "No rate is given, since the barrier or the vibrations that were calculated don't support one."], "states": {"about": "All of these are r²SCAN+rVV10's, unless a key names another method. An atom's number is its place in the cell, and a bonded neighbour is any atom within about 1.3 times the sum of the covalent radii, which at a saddle can be a mere contact. Energies count from the surface before the step, with any arriving gas far away. An imaginary wavenumber is from DFT's curvature along a direction that the optimiser's model gave, so its size is a lower limit. Stiff vibrations are the harmonic ones above 1300 cm⁻¹, of the atoms around the reacting bonds alone. A slab's gap and edges are those of the whole thin slab at its k-points, surface states and underside included, so they aren't the material's own. Where a molecule has no bound empty level, its LUMO is a state of its box. The dipole is the whole cell's, and is positive where its positive end is on top.", "in_order": [{"state": "the surface before the step", "is": "a minimum", "lengths_Å": {"H109–O140": 1.93, "O106–H109": 0.98, "Hf112–O140": 2.03}, "stiff_vibrations_per_cm": [1479, 1492, 1498, 2981, 3051, 3069, 3498], "bonded_neighbours_Å": {"O106": "H109 0.98, Si82 1.62", "H109": "O106 0.98", "Hf112": "O105 1.99, O140 2.03, 10 C at 2.49 to 2.60", "O140": "C139 1.42, Hf112 2.03"}, "bader_charges_e": {"O106": -1.48, "H109": 0.64, "Hf112": 2.39, "O140": -1.24}, "gap_eV": {"r²SCAN+rVV10": 4.05, "HSE06-D3(BJ)": 4.87}, "band_edges_from_the_vacuum_eV": {"r²SCAN+rVV10": {"highest_filled": -5.4, "lowest_empty": -1.35}, "HSE06-D3(BJ)": {"highest_filled": -5.83, "lowest_empty": -0.96}}, "dipole_e_Å": 0.65}, {"state": "the arriving gas", "is": "a molecule of NH₃", "lengths_Å": {"N144–H145": 1.01}, "stiff_vibrations_per_cm": [1670, 1671, 3475, 3592, 3594], "bonded_neighbours_Å": {"N144": "H147 1.01, H145 1.01, H146 1.01", "H145": "N144 1.01"}, "bader_charges_e": {"N144": -1.05, "H145": 0.35}, "homo_lumo_gap_eV": {"r²SCAN+rVV10": 6.23, "HSE06-D3(BJ)": 6.76}}, {"state": "the adsorbed complex", "is": "a minimum off the path, the lowest that was found with the gas whole, which may lie at another site", "energy_eV": -0.51, "lengths_Å": {"N144–H145": 1.01, "N144–H102": 1.56, "H147–O140": 1.99}, "bonded_neighbours_Å": {"H102": "O98 1.05", "O140": "C139 1.39, Hf112 1.96", "N144": "H145 1.01, H146 1.02, H147 1.02", "H145": "N144 1.01", "H147": "N144 1.02"}, "bader_charges_e": {"H102": 0.63, "O140": -1.24, "N144": -1.12, "H145": 0.36, "H147": 0.43, "sum over the atoms from the gas": 0.08}, "gap_eV": {"r²SCAN+rVV10": 4.18, "HSE06-D3(BJ)": 4.89}, "dipole_e_Å": 0.65}, {"state": "the path's start", "is": "a minimum", "energy_eV": 0.09, "lengths_Å": {"Hf112–N144": 2.55, "H145–O106": 4.27, "H109–O140": 1.87, "N144–H145": 1.01, "O106–H109": 0.98, "Hf112–O140": 2.09}}, {"state": "saddle 1", "is": "a saddle", "energy_eV": 0.9, "lengths_Å": {"Hf112–N144": 2.34, "H145–O106": 2.08, "H109–O140": 1.11, "N144–H145": 1.03, "O106–H109": 1.32, "Hf112–O140": 2.87}, "angles_deg": {"H145–N144–Hf112": 110, "O140–Hf112–N144": 58, "N144–H145–O106": 153, "H109–O106–H145": 66, "O106–H109–O140": 169, "Hf112–O140–H109": 104}, "imaginary_wavenumber_per_cm": 57, "bonded_neighbours_Å": {"O106": "Si82 1.58", "H109": "O140 1.11", "Hf112": "O105 2.00, N144 2.34, 10 C at 2.44 to 2.65", "O140": "H109 1.11, C139 1.42", "N144": "H146 1.01, H147 1.01, H145 1.03, Hf112 2.34", "H145": "N144 1.03"}, "bader_charges_e": {"O106": -1.57, "H109": 0.64, "Hf112": 2.36, "O140": -1.2, "N144": -1.16, "H145": 0.46}, "gap_eV": {"r²SCAN+rVV10": 4.1, "HSE06-D3(BJ)": 4.9}, "dipole_e_Å": 1.33}, {"state": "intermediate 1", "is": "a minimum", "energy_eV": -0.05, "lengths_Å": {"Hf112–N144": 2.22, "H145–O106": 1.97, "H109–O140": 1.0, "N144–H145": 1.04, "O106–H109": 1.68, "Hf112–O140": 4.99}, "bonded_neighbours_Å": {"O106": "Si82 1.58", "H109": "O140 1.00", "Hf112": "O105 1.96, N144 2.22, 10 C at 2.46 to 2.58", "O140": "H109 1.00, C139 1.42", "N144": "H147 1.02, H146 1.03, H145 1.04, Hf112 2.22", "H145": "N144 1.04"}, "bader_charges_e": {"O106": -1.59, "H109": 0.64, "Hf112": 2.34, "O140": -1.21, "N144": -1.24, "H145": 0.47}, "gap_eV": {"r²SCAN+rVV10": 3.9, "HSE06-D3(BJ)": 4.74}, "dipole_e_Å": 1.07}, {"state": "intermediate 2", "is": "a minimum", "energy_eV": -0.01, "lengths_Å": {"Hf112–N144": 2.24, "H145–O106": 1.75, "H109–O140": 0.98, "N144–H145": 1.05, "O106–H109": 2.93, "Hf112–O140": 5.5}}, {"state": "saddle 2", "is": "a saddle", "energy_eV": 0.19, "lengths_Å": {"Hf112–N144": 2.17, "H145–O106": 1.15, "H109–O140": 0.97, "N144–H145": 1.39, "O106–H109": 3.31, "Hf112–O140": 5.54}, "angles_deg": {"H145–N144–Hf112": 134, "O140–Hf112–N144": 21, "N144–H145–O106": 169, "H109–O106–H145": 89, "O106–H109–O140": 101, "Hf112–O140–H109": 115}, "imaginary_wavenumber_per_cm": 448, "bonded_neighbours_Å": {"O106": "H145 1.15, Si82 1.59", "H109": "O140 0.97", "Hf112": "O105 1.98, N144 2.17, 10 C at 2.49 to 2.59", "O140": "H109 0.97, C139 1.43", "N144": "H147 1.02, H146 1.02, Hf112 2.17", "H145": "O106 1.15"}, "bader_charges_e": {"O106": -1.54, "H109": 0.61, "Hf112": 2.36, "O140": -1.17, "N144": -1.29, "H145": 0.6}, "gap_eV": {"r²SCAN+rVV10": 4.07, "HSE06-D3(BJ)": 4.9}, "dipole_e_Å": 0.76}, {"state": "the path's end", "is": "a minimum", "energy_eV": 0.17, "lengths_Å": {"Hf112–N144": 2.13, "H145–O106": 1.02, "H109–O140": 0.97, "N144–H145": 1.7, "O106–H109": 3.38, "Hf112–O140": 5.62}, "bonded_neighbours_Å": {"O106": "H145 1.02, Si82 1.61", "H109": "O140 0.97", "Hf112": "O105 1.99, N144 2.13, 10 C at 2.49 to 2.60", "O140": "H109 0.97, C139 1.43", "N144": "H147 1.02, H146 1.02, Hf112 2.13", "H145": "O106 1.02"}, "bader_charges_e": {"O106": -1.52, "H109": 0.61, "Hf112": 2.36, "O140": -1.17, "N144": -1.29, "H145": 0.64}, "gap_eV": {"r²SCAN+rVV10": 4.1, "HSE06-D3(BJ)": 4.89}, "dipole_e_Å": 0.62}, {"state": "the surface after the step", "is": "a minimum", "lengths_Å": {"Hf112–N144": 2.14, "H145–O106": 1.03, "N144–H145": 1.65}, "stiff_vibrations_per_cm": [1545, 2408, 3444, 3528], "bonded_neighbours_Å": {"O106": "H145 1.03, Si82 1.61", "Hf112": "O105 1.99, N144 2.14, 10 C at 2.48 to 2.60", "N144": "H147 1.02, H146 1.02, Hf112 2.14", "H145": "O106 1.03"}, "bader_charges_e": {"O106": -1.53, "Hf112": 2.35, "N144": -1.28, "H145": 0.63}, "gap_eV": {"r²SCAN+rVV10": 4.16, "HSE06-D3(BJ)": 4.98}, "band_edges_from_the_vacuum_eV": {"r²SCAN+rVV10": {"highest_filled": -5.43, "lowest_empty": -1.26}, "HSE06-D3(BJ)": {"highest_filled": -5.86, "lowest_empty": -0.88}}, "dipole_e_Å": 0.61}, {"state": "the leaving gas", "is": "a molecule of CH₄O", "lengths_Å": {"H109–O140": 0.96}, "stiff_vibrations_per_cm": [1376, 1475, 1495, 1508, 2989, 3037, 3113, 3832], "bonded_neighbours_Å": {"H109": "O140 0.96", "O140": "H109 0.96, C139 1.42"}, "bader_charges_e": {"H109": 0.56, "O140": -1.11}, "homo_lumo_gap_eV": {"r²SCAN+rVV10": 6.43, "HSE06-D3(BJ)": 7.07}}]}, "structures": {"about": "Positions in Å of the reacting groups and the atoms that hold them, with the vacuum along +z. The slab is periodic in its plane, so two bonded atoms may be printed a cell apart. The minima and saddles are r²SCAN+rVV10's.", "the path's start": "Si82 3.40 2.72 12.77; O106 3.13 2.04 14.21; H109 3.78 1.39 14.57; Hf112 6.50 -0.12 16.32; C139 3.29 -0.05 16.35; O140 4.53 0.08 15.68; H141 3.01 0.86 16.89; H142 3.30 -0.89 17.06; H143 2.50 -0.26 15.62; N144 5.15 0.72 18.31; H145 4.78 1.65 18.14; H146 4.36 0.13 18.55; H147 5.73 0.78 19.14", "saddle 1": "Si82 3.48 2.71 12.91; O106 3.30 2.13 14.37; H109 3.70 0.95 14.80; Hf112 6.65 0.43 16.23; C139 2.76 -0.25 16.08; O140 3.95 0.02 15.35; H141 2.61 0.43 16.93; H142 2.77 -1.28 16.45; H143 1.88 -0.15 15.43; N144 4.89 1.80 16.93; H145 4.42 2.22 16.12; H146 4.19 1.25 17.40; H147 5.16 2.56 17.56", "saddle 2": "Si82 3.39 2.73 12.81; O106 3.05 2.03 14.21; H109 0.54 -0.01 14.90; Hf112 6.42 -0.04 16.15; C139 0.08 -1.65 15.91; O140 1.01 -0.78 15.27; H141 -0.28 -1.21 16.84; H142 0.61 -2.57 16.14; H143 -0.77 -1.89 15.26; N144 4.36 0.45 15.68; H145 3.75 1.34 14.81; H146 3.95 -0.41 15.32; H147 3.81 0.67 16.51", "the path's end": "Si82 3.40 2.73 12.79; O106 3.04 2.05 14.21; H109 0.50 -0.06 14.90; Hf112 6.52 -0.10 16.18; C139 0.17 -1.71 15.94; O140 1.03 -0.79 15.25; H141 -0.18 -1.28 16.88; H142 0.77 -2.60 16.16; H143 -0.68 -2.01 15.32; N144 4.50 0.45 15.83; H145 3.69 1.44 14.71; H146 3.95 -0.37 15.61; H147 4.02 0.91 16.60"}, "notes_on_the_results": {"doubts": ["The path's start lies 0.59 eV above the adsorbed complex. No path up to it was converged, so a higher saddle may lie there. Or a much easier way may start from that complex.", "Another proposed path, which might be lower, came to nothing in DFT. The path has a hump, at which no saddle was found."]}, "run_times": ["search for the lowest product with the learned potential PET-MAD and D3(BJ), 2 runs (147 to 148 atoms): 600 to 984 s each on 16 vCPUs (AMD EPYC).", "first guesses at the step's saddles with the learned potential PET-MAD and D3(BJ), 2 runs (147 to 148 atoms): 516 to 779 s each on 16 vCPUs (AMD EPYC).", "relaxations with a learned potential, and not DFT, 3 runs (141 to 147 atoms): 22 to 59 s each on one shared H100.", "checks of the proposed structures with the learned potential PET-MAD and D3(BJ), 3 runs (147 to 148 atoms): 108 to 568 s each on 8 vCPUs (AMD EPYC).", "r²SCAN+rVV10 relaxation in our DFT code, with the learned potential PET-MAD choosing the steps, 17 runs (112 to 147 atoms): 32 to 399 s each on 16 vCPUs (AMD EPYC, Intel Xeon).", "r²SCAN+rVV10 single point in our DFT code, with a search for lower electronic states, 23 runs (112 to 147 atoms): 43 to 383 s each on 16 vCPUs (AMD EPYC, Intel Xeon).", "r²SCAN+rVV10 relaxation of a molecule in our DFT code, with the learned potential PET-MAD choosing the steps (36 atoms): 151 s on 16 vCPUs (AMD EPYC).", "r²SCAN+rVV10 single point of a molecule in our DFT code, with a search for lower electronic states (36 atoms): 60 s on 16 vCPUs (AMD EPYC).", "search for the step's paths with the learned potential PET-MAD and D3(BJ) (147 atoms): 8,226 s on 16 vCPUs (Intel Xeon).", "searches for saddles and their ends with a learned potential, and not DFT, 3 runs (147 atoms): 51 to 616 s each on one shared H100.", "turning groups about their bonds, with no energies: 3 s on 4 vCPUs (AMD EPYC).", "r²SCAN+rVV10 relaxation of a molecule in our DFT code, with the learned potential PET-MAD choosing the steps, 3 runs (4 to 6 atoms): 14 to 46 s each on 8 vCPUs (AMD EPYC, Intel Xeon).", "r²SCAN+rVV10 single point of a molecule in our DFT code, with a search for lower electronic states, 3 runs (4 to 6 atoms): 18 to 59 s each on 8 vCPUs (AMD EPYC, Intel Xeon).", "r²SCAN+rVV10 search for saddles and their ends in our DFT code, with the learned potential PET-MAD choosing the steps (147 atoms): 11,741 s on 16 vCPUs (Intel Xeon).", "rev-vdW-DF2 single point in our DFT code, with a search for lower electronic states, 3 runs (141 to 147 atoms): 66 to 195 s each on 16 vCPUs (AMD EPYC, Intel Xeon).", "RPBE single point in our DFT code, with a search for lower electronic states, 3 runs (141 to 147 atoms): 35 to 79 s each on 16 vCPUs (AMD EPYC, Intel Xeon).", "HSE06-D3(BJ) single point in our DFT code, with a search for lower electronic states, 2 runs (141 to 147 atoms): 403 to 704 s each on 16 vCPUs (Intel Xeon).", "ωB97M-V single point in our DFT code, with a search for lower electronic states, 2 runs (141 to 147 atoms): 1,020 to 1,060 s each on 16 vCPUs (Intel Xeon).", "rev-vdW-DF2 single point of a molecule in our DFT code, with a search for lower electronic states, 2 runs (4 to 6 atoms): 10 to 23 s each on 8 vCPUs (AMD EPYC, Intel Xeon).", "RPBE single point of a molecule in our DFT code, with a search for lower electronic states, 2 runs (4 to 6 atoms): 6 to 14 s each on 8 vCPUs (AMD EPYC, Intel Xeon).", "HSE06-D3(BJ) single point of a molecule in our DFT code, with a search for lower electronic states, 2 runs (4 to 6 atoms): 11 to 24 s each on 8 vCPUs (AMD EPYC, Intel Xeon).", "ωB97M-V single point of a molecule in our DFT code, with a search for lower electronic states, 2 runs (4 to 6 atoms): 31 to 50 s each on 8 vCPUs (AMD EPYC).", "HSE06-D3(BJ) single point in our DFT code, with a search for lower electronic states (143 atoms): 16 s on one H200.", "ωB97M-V single point in our DFT code, with a search for lower electronic states (143 atoms): 44 s on one H200.", "rev-vdW-DF2 single points on 5 structures in our DFT code, with a search for lower electronic states (147 atoms): 271 s on 16 vCPUs (AMD EPYC).", "RPBE single points on 5 structures in our DFT code, with a search for lower electronic states (147 atoms): 203 s on 16 vCPUs (AMD EPYC).", "HSE06-D3(BJ) single points on 5 structures in our DFT code, with a search for lower electronic states (147 atoms): 1,302 s on 16 vCPUs (AMD EPYC).", "ωB97M-V single points on 5 structures in our DFT code, with a search for lower electronic states (147 atoms): 6,364 s on 16 vCPUs (Intel Xeon).", "r²SCAN+rVV10 force constants by finite differences in our DFT code, 7 runs (141 to 147 atoms): 630 to 2,410 s each on 16 vCPUs (AMD EPYC, Intel Xeon).", "r²SCAN+rVV10 force constants by finite differences in our DFT code, 2 runs (4 to 6 atoms): 44 to 142 s each on 8 vCPUs (AMD EPYC, Intel Xeon)."]}